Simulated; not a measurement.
{"formula": "LaScO3", "space_group": "Pnma", "property": "point defect", "of": {"defect": "Sc on La's site"}, "method": {"name": "DD-RSH-CAM supercell at one k-point, with the atoms held where r²SCAN left them after a search in PBEsol, and corrected for its size", "program": "VASP 6.6.1, with our DFT code for the band gap and the permittivities, and pydefect 0.10.1 for the correction", "known_error": "This sort of defect wasn't checked systematically, but donors' levels deeper than 0.1 eV were 0.4 eV from measured ones on average, and anion vacancies' 0.2 eV."}, "notes": ["Charges from +2 to −2 were calculated, in a supercell of 80 atoms whose images lie 11.4 Å apart. There, at one mean-value k-point, away from Γ, VASP relaxed 17 defect structures with PBEsol, and then, with r²SCAN, the best at each charge that the defect held. A relaxation stops, often at its first step in the second functional, once it is predicted to gain under 4 meV more in the first or 8 meV in the second, and that gain is counted. One that runs out of steps may have up to 50 meV left. The size correction (after Kumagai and Oba) uses a static permittivity of 29 to 31 by axis.", "The remaining notes are on the crystal's structure and ground state.", "The gap in r²SCAN is typically 20 to 30% too narrow, by our tests."], "caution": "Some of these results are doubtful; see the notes after them.", "structure": {"cell": {"a": 5.796, "b": 8.097, "c": 5.678}, "sites": [["La", "4c", 0.0438, 0.25, 0.4891], ["Sc", "4a", 0, 0, 0], ["O", "4c", 0.4679, 0.25, 0.598], ["O", "8d", 0.2042, 0.5522, 0.7043]], "relaxed_in": "r²SCAN", "starting_structure": "a measured one from the Crystallography Open Database"}, "values": {"host_band_gap_eV": 7.22, "stable_charges": [2, 1, 0, -1], "transition_levels": [{"charges": "+2/+1", "above_valence_band_eV": 1.33, "below_conduction_band_eV": 5.89}, {"charges": "+1/0", "above_valence_band_eV": 1.45, "below_conduction_band_eV": 5.77}, {"charges": "0/-1", "above_valence_band_eV": 6.28, "below_conduction_band_eV": 0.94}]}, "ground_state": {"method": "r²SCAN", "program": "our DFT code", "energy_above_hull_meV_per_atom": 0, "magnetic_order": "none"}, "notes_on_the_results": {"notes": ["VASP then ran DD-RSH-CAM on five of the defect's structures and on the perfect cell, with the atoms held. Those are the states that were stable in r²SCAN or might become so, and the hybrid hasn't tested any other charge. The valence-band top is the perfect cell's highest level, moved by r²SCAN's step from its k-point to the true top, and the gap of 7.2 eV is DD-RSH-CAM's by our DFT code. DD-RSH-CAM's share of exact exchange falls from 100% at short range to 22% at long range, which is the inverse of the crystal's electronic permittivity, and is half way between at 0.3 Å.", "As the Fermi level rises through the gap, the defect's charge goes from +2 to +1, then 0, then −1. (+2/+1) lies 1.33 eV above the valence-band top and 5.89 eV below the conduction-band bottom. (+1/0) lies 1.45 eV above the valence-band top and 5.77 eV below the conduction-band bottom. (0/−1) lies 6.28 eV above the valence-band top and 0.94 eV below the conduction-band bottom.", "Counting from the valence-band top, the study from r²SCAN's energies, in HSE06's gap of 5.8 eV, has (+2/+1) unsettled at 0.34 eV; (+1/0) at 0.67 eV; (0/−1) at 5.29 eV. That puts (+1/0) 5.18 eV and (0/−1) 0.56 eV below HSE06's conduction-band bottom. That study's energy at a charge of +1 isn't plain r²SCAN's, whose self-interaction tends to spread a carrier. The trapped hole's energy is taken from its orbital, as calculated in the same structure without that carrier.", "At a charge of 0, it has 6 O at 2.02 to 3.02 Å, where La had 8 O at 2.39 to 2.89 Å (of which 2 O are now 3.09 Å away). At a charge of −1, with one unpaired electron and 80% of the atoms' spin on one Sc, it has 5 O at 2.16 to 2.59 Å, where La had 8 O at 2.39 to 2.89 Å (of which 3 O are now 2.88 to 3.39 Å away), and lies 0.5 Å off the site. At a charge of +1, with one unpaired electron and 76% of the atoms' spin on one O, it has 6 O at 2.14 to 2.26 Å, where La had 8 O at 2.39 to 2.89 Å (of which 2 O are now 3.27 Å away), and lies 0.4 Å off the site. At a charge of +2, it has 6 O at 2.07 to 2.82 Å, where La had 8 O at 2.39 to 2.89 Å (of which 2 O are now 3.10 to 3.39 Å away), and lies 0.6 Å off the site, and one O atom has moved 1.3 Å off its site.", "At a charge of +2, DD-RSH-CAM leaves a force of 1.0 eV/Å, net of any in the perfect cell, on an atom, so that state might gain up to some tenths of an eV by relaxing. With self-interaction taken out, the study in r²SCAN traps a hole 0.67 eV from the valence-band top, at a charge of +1. Methods can differ by half an eV or more on such a carrier, even on one structure.", "Where Sc has a partly filled d or f shell, its levels are less sure, since its structures and spins are r²SCAN's, and a hybrid too can misplace such a shell. Much of the conduction-band bottom lies on La, whose 4f levels r²SCAN misplaces, so the defect's levels are less sure than usual.", "An electron that might trap itself beside it wasn't sought. Places off the site weren't searched at a charge of 0, and so small an ion may lie lower at one. This Sc has no valence electron left to give once the defect's charge is 0, so at +2 the further holes are on the host's atoms, some of which may have formed a new bond. Only the nearest neighbours are listed, so longer bonds may be left out.", "The charge +1 is stable by only 0.06 eV, which is within this method's error, so it may not be stable at all. In the study in r²SCAN, the last hole at a charge of +2 is bound hardly more deeply, if at all, than one that traps itself in the perfect crystal, which gains 0.35 eV with its self-interaction avoided. So it may belong or pass to the host, and that charge may not be stable. In our tests on nine oxides of Zn, Cd or main-group metals, DD-RSH-CAM's gap was always wider than the measured one, by 0.7 eV on average. So this gap may be too wide, and levels may lie nearer one edge or both than is given."]}, "run_times": {"this_property": ["Our DFT code, r²SCAN DFPT permittivity and Born charges with their ground state (20 atoms, 36 k-points, further k-points of its own for the field's response): 14 s on 16 vCPUs (AMD EPYC).", "Our DFT code, RPA@r²SCAN dielectric matrix at one q-point with its ground state (20 atoms, 2 k-points, 1,112 empty bands, 150 eV screening cutoff): 23 s on 16 vCPUs (AMD EPYC).", "Our DFT code, DD-RSH-CAM single point (20 atoms, 24 k-points): 59 s on 16 vCPUs (AMD EPYC).", "Our DFT code, DD-RSH-CAM's screened stand-in single point with band energies (20 atoms, 24 k-points, bands at 4 k-points): 1.7 min on 16 vCPUs (AMD EPYC).", "Our DFT code, r²SCAN single point (20 atoms, 36 k-points): 10 s on 4 vCPUs (AMD EPYC).", "Our DFT code, HSE06 single point with band energies (20 atoms, 24 k-points, bands at 4 k-points): 71 s on 16 vCPUs (AMD EPYC).", "Our DFT code, r²SCAN single point with band energies (20 atoms, 90 k-points, bands at 4 k-points): 12 s on 4 vCPUs (AMD EPYC).", "Our DFT code, r²SCAN DFPT Γ-point phonons, permittivity and Born charges with their ground state (20 atoms, 36 k-points, further k-points of its own for the field's response): 31 s on 16 vCPUs (AMD EPYC).", "pydefect, finite-size charge corrections, 28 runs: 2 to 5 s each on 4 vCPUs, summing to 73 s.", "Its runs, timed or not, include those on the perfect crystal, and the semilocal search for the defect's structures."]}}